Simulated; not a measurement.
{"formula": "Na3LiNiRuO6", "space_group": "C2", "property": "altermagnetism and spin splitting", "method": {"name": "r²SCAN+U (U = 2.4 eV on Ni)", "program": "dft", "known_error": "Its classing of a given order agreed with a second analysis for all 137 antiferromagnets in our tests, so it is as sure as the calculated order and structure."}, "notes": ["In the calculated order, spins are opposed in all of the Ni–Ru pairs at 2.98 Å and in none at 3.00 Å. The real crystal's pattern can be another.", "The remaining notes are on the crystal's structure and ground state.", "r²SCAN+U can choose the wrong magnetic order, or give one to a crystal that really has none."], "caution": "The crystal's structure or ground state is in some doubt; see the notes after the results.", "values": {"is_altermagnet": false, "largest_spin_moment_within_a_sphere_μB": 1.5}, "structure": {"cell": {"a": 5.256, "b": 8.861, "c": 5.573, "beta": 109.28}, "sites": [["Na", "2a", 0, 0, 0], ["Na", "2a", 0, 0.3185, 0], ["Na", "2a", 0, 0.6638, 0], ["Li", "2b", 0, 0.1593, 0.5], ["Ni", "2b", 0, 0.8243, 0.5], ["Ru", "2b", 0, 0.4878, 0.5], ["O", "4c", 0.2089, 0.6599, 0.7008], ["O", "4c", 0.2304, 0.3375, 0.7137], ["O", "4c", 0.2553, 0.4809, 0.3074]], "relaxed_in": "r²SCAN+U (U = 2.4 eV on Ni)", "starting_structure": "a calculated one from the Open Quantum Materials Database"}, "ground_state": {"method": "r²SCAN+U", "program": "dft", "energy_above_hull_meV_per_atom": 12, "magnetic_order": "antiferromagnetic"}, "notes_on_the_results": {"notes": ["It isn't an altermagnet, since a translation takes one spin's atoms to the other's, which makes the two spins' bands the same at every k-point. None of the orders that were searched is one.", "The remaining notes are on the crystal's structure and ground state.", "The crystal has moments on Ru, which has no U, and in our tests on such compounds the gap in r²SCAN+U was typically a third of HSE06's.", "The ground state leaves out spin–orbit coupling, which is strong on Ru, and can change or remove the moments, and with them the order and any gap."]}}